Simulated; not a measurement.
{"formula": "HgAs2O6", "space_group": "P-31m", "property": "electric field gradients and quadrupole couplings", "method": {"name": "r²SCAN", "program": "dft", "known_error": "These runs use's own PAW data, which differ from the ground state's."}, "notes": ["The gradients are for atoms at rest. Vzz is the tensor's principal value of largest size. A coupling is the size of eQVzz/h, for the isotope's tabulated quadrupole moment Q (Stone, IAEA, INDC(NDS)-0833, 2021).", "Spin–orbit coupling is left out, which can move the gradients at and beside Hg. In our tests it moved some heavy elements' by next to nothing, and Bi's in Bi₂Se₃ by over half.", "We haven't compared a gradient at Hg with measurement, so the known error doesn't cover it.", "The remaining notes are on the crystal's structure and ground state.", "The gap in r²SCAN is typically 20 to 30% too narrow, by our tests."], "structure": {"cell": {"a": 4.87, "c": 5.039}, "sites": [["Hg", "1a", 0, 0, 0], ["As", "2d", "1/3", "2/3", 0.5], ["O", "6k", 0.379, 0, 0.2968]], "relaxed_in": "r²SCAN", "starting_structure": "a measured one from the Crystallography Open Database"}, "values": {"sites": {"Hg": {"Vzz_1e21_V_per_m2": -10.2, "asymmetry": 0.0, "Vzz_axis": "along c", "isotope": "201Hg", "quadrupole_coupling_size_MHz": 95.9, "highest_NQR_line_MHz": 47.9}, "As": {"Vzz_1e21_V_per_m2": 1.86, "asymmetry": 0.0, "isotope": "75As", "quadrupole_coupling_size_MHz": 14.0, "highest_NQR_line_MHz": 6.99}, "O": {"Vzz_1e21_V_per_m2": -12.8, "asymmetry": 0.53, "isotope": "17O", "quadrupole_coupling_size_MHz": 7.91, "highest_NQR_line_MHz": 2.26}}}, "ground_state": {"method": "r²SCAN", "program": "dft", "energy_above_hull_meV_per_atom": 0, "magnetic_order": "none"}, "run_times": {"this_property": ["r²SCAN single point with electric field gradients (9 atoms, 8×8×8 k-mesh): 12 s on 4 vCPUs (Intel Xeon)."]}}